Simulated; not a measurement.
{"formula": "LiMg(NH3)2(BH4)3", "space_group": "P6_3/m", "property": "phonon spectrum", "method": {"name": "harmonic phonons by finite displacements in r²SCAN", "program": "The DFT code for the forces and phonopy 4.13 for the interpolation, with our own scripts for the force constants and sums", "known_error": "In our tests of r²SCAN on insulators without moments, the highest optical frequency at Γ, without any longitudinal shift, was typically 1.3% from the measured one (91 crystals) and the entropy at 298 K 1.2% (62), with nine in ten within about 6 and 4%, but one soft polar mode was 30% too low."}, "notes": ["The force constants are from frozen waves at 4 distinct wavevectors, on a superlattice that is at least 15 Å across.", "The LO–TO splitting is from Born charges and ε∞ found by perturbation theory with r²SCAN.", "The optical frequencies at Γ are without the shift of the longitudinal modes.", "The sums over the modes are given whether or not the crystal survives to each temperature, and leave out anharmonicity and thermal expansion.", "An instability between the calculated wavevectors could be missed, as could a weak one to a uniform strain.", "The Debye temperature is that of a Debye spectrum with the same mean frequency, and can lie far from the usual one, which rests on the sound waves.", "The dispersion's lines are in the reciprocal axes of the conventional cell, and run from Γ up to the wave that doubles the primitive cell. A point with * is interpolated, which is least sure for the lowest branches, and can make a real mode imaginary. At ζ = 0 the longitudinal modes have their shift for that direction. Only the lowest and the highest modes are listed, and … stands for the rest.", "The remaining notes are on the crystal's structure and ground state.", "The gap in r²SCAN is typically 20 to 30% too narrow, by our tests."], "structure": {"cell": {"a": 7.778, "c": 7.845}, "sites": [["Li", "2b", 0, 0, 0], ["Mg", "2c", "1/3", "2/3", 0.25], ["B", "6h", 0.0567, 0.3061, 0.25], ["N", "4f", "1/3", "2/3", 0.5205], ["H", "6h", 0.0313, 0.4496, 0.25], ["H", "6h", 0.1247, 0.7674, 0.25], ["H", "12i", 0.0221, 0.7881, 0.6216], ["H", "12i", 0.227, 0.6921, 0.5698]], "relaxed_in": "r²SCAN", "starting_structure": "a calculated one from the Open Quantum Materials Database"}, "values": {"has_imaginary_modes": false, "highest_frequency_cm-1": 3521, "optical_frequencies_at_gamma_cm-1": [92, 92, 95, 98, 100, 100, 118, 118, 137, 145, 145, 146, 146, 167, 167, 170, 170, 173, 173, 176, 183, 186, 186, 187, 188, 199, 199, 213, 222, 232, 232, 251, 251, 262, 262, 270, 270, 287, 299, 299, 299, 299, 304, 322, 326, 361, 363, 363, 364, 385, 387, 397, 397, 490, 495, 511, 516, 524, 524, 535, 535, 583, 583, 593, 593, 625, 625, 635, 635, 1056, 1056, 1056, 1060, 1060, 1063, 1084, 1084, 1085, 1085, 1089, 1090, 1182, 1184, 1192, 1192, 1192, 1192, 1230, 1237, 1247, 1250, 1251, 1251, 1252, 1252, 1290, 1295, 1346, 1346, 1347, 1347, 1348, 1349, 1646, 1646, 1650, 1650, 1660, 1660, 1662, 1662, 2347, 2347, 2348, 2348, 2358, 2361, 2403, 2404, 2419, 2419, 2420, 2420, 2442, 2446, 2446, 2447, 2452, 2452, 2455, 2455, 2460, 2463, 2463, 2497, 3410, 3410, 3414, 3419, 3509, 3509, 3509, 3509, 3512, 3512, 3514, 3514], "highest_longitudinal_frequency_at_gamma_cm-1": 3521, "frequencies_at_zone_boundary_cm-1": {"M": [60, 63, 68, 72, 76, 98, 104, 108, 117, 119, 125, 137, 139, 140, 144, 144, 146, 146, 161, 168, 175, 175, 180, 183, 188, 189, 190, 193, 195, 208, 216, 223, 229, 232, 252, 254, 262, 265, 274, 287, 287, 287, 292, 303, 312, 312, 338, 344, 357, 360, 361, 365, 387, 388, 394, 397, 491, 493, 502, 515, 527, 534, 537, 539, 582, 586, 590, 594, 625, 636, 639, 642, 1055, 1056, 1058, 1060, 1061, 1061, 1084, 1085, 1085, 1088, 1089, 1090, 1183, 1184, 1191, 1193, 1194, 1194, 1232, 1235, 1248, 1250, 1250, 1251, 1252, 1252, 1290, 1292, 1345, 1346, 1347, 1348, 1349, 1351, 1644, 1646, 1650, 1652, 1656, 1659, 1665, 1666, 2347, 2349, 2350, 2356, 2358, 2359, 2402, 2403, 2420, 2420, 2423, 2431, 2442, 2445, 2446, 2447, 2451, 2454, 2455, 2459, 2463, 2464, 2466, 2493, 3410, 3410, 3416, 3417, 3509, 3509, 3509, 3509, 3513, 3513, 3515, 3518], "A": [60, 60, 60, 60, 98, 98, 114, 114, 114, 114, 148, 148, 148, 148, 153, 153, 162, 162, 162, 162, 175, 175, 185, 185, 188, 188, 196, 196, 196, 196, 218, 218, 243, 243, 243, 243, 257, 257, 257, 257, 294, 294, 300, 300, 300, 300, 323, 323, 356, 356, 383, 383, 383, 383, 393, 393, 500, 500, 513, 513, 529, 529, 529, 529, 604, 604, 604, 604, 616, 616, 616, 616, 1058, 1058, 1058, 1058, 1062, 1062, 1084, 1084, 1084, 1084, 1089, 1089, 1183, 1183, 1192, 1192, 1192, 1192, 1244, 1244, 1249, 1249, 1252, 1252, 1252, 1252, 1293, 1293, 1346, 1346, 1346, 1346, 1349, 1349, 1649, 1649, 1649, 1649, 1661, 1661, 1661, 1661, 2348, 2348, 2348, 2348, 2359, 2359, 2404, 2404, 2420, 2420, 2420, 2420, 2449, 2449, 2449, 2449, 2451, 2451, 2460, 2460, 2460, 2460, 2490, 2490, 3411, 3411, 3417, 3417, 3509, 3509, 3509, 3509, 3513, 3513, 3513, 3513], "L": [68, 68, 81, 81, 93, 93, 111, 111, 118, 118, 138, 138, 145, 145, 155, 155, 160, 160, 168, 168, 173, 173, 176, 176, 180, 180, 190, 190, 193, 193, 222, 222, 238, 238, 253, 253, 255, 255, 270, 270, 288, 288, 297, 297, 303, 303, 331, 331, 351, 351, 381, 381, 385, 385, 391, 391, 497, 497, 508, 508, 531, 531, 537, 537, 606, 606, 611, 611, 615, 615, 619, 619, 1058, 1058, 1059, 1059, 1060, 1060, 1084, 1084, 1086, 1086, 1088, 1088, 1183, 1183, 1192, 1192, 1193, 1193, 1238, 1238, 1250, 1250, 1251, 1251, 1252, 1252, 1290, 1290, 1346, 1346, 1347, 1347, 1350, 1350, 1647, 1647, 1649, 1649, 1661, 1661, 1662, 1662, 2348, 2348, 2352, 2352, 2358, 2358, 2403, 2403, 2421, 2421, 2422, 2422, 2445, 2445, 2450, 2450, 2451, 2451, 2460, 2460, 2463, 2463, 2481, 2481, 3411, 3411, 3415, 3415, 3509, 3509, 3509, 3509, 3514, 3514, 3516, 3516]}, "dispersion_cm-1": {"(ζ, 0, 0)": {"ζ = 0": [0, 0, 0, 92, 92, 95, 98, 100, 100, 118, 118, 137, 145, 145, 146, 146, 167, 167, 170, 170, 173, 173, 176, "…", 3509, 3509, 3509, 3509, 3512, 3512, 3514, 3521], "ζ = 1/4*": [34, 39, 73, 75, 86, 93, 98, 108, 111, 116, 116, 137, 143, 143, 144, 145, "…", 3509, 3509, 3509, 3509, 3513, 3513, 3514, 3520], "ζ = 1/2": [60, 63, 68, 72, 76, 98, 104, 108, 117, 119, 125, 137, 139, 140, 144, 144, "…", 3509, 3509, 3513, 3513, 3515, 3518]}, "(ζ, ζ, 0)": {"ζ = 0": [0, 0, 0, 92, 92, 95, 98, 100, 100, 118, 118, 137, 145, 145, 146, 146, 167, 167, 170, 170, 173, 173, 176, "…", 3509, 3509, 3509, 3509, 3512, 3512, 3514, 3521], "ζ = 1/3*": [63, 63, 67, 77, 84, 84, 108, 109, 109, 119, 133, 138, 139, 141, 141, 147, 147, 151, 151, 164, 174, 174, "…", 3509, 3509, 3509, 3513, 3515, 3515, 3518], "ζ = 1/2": [60, 63, 68, 72, 76, 98, 104, 108, 117, 119, 125, 137, 139, 140, 144, 144, "…", 3509, 3509, 3513, 3513, 3515, 3518]}, "(0, 0, ζ)": {"ζ = 0": [0, 0, 0, 92, 92, 95, 100, 100, 116, 118, 118, 145, 145, 146, 146, 167, 167, 170, 170, 171, 173, 176, 183, 186, 186, "…", 3419, 3509, 3509, 3509, 3509, 3512, 3512, 3514, 3514], "ζ = 1/4*": [31, 31, 60, 83, 83, 101, 107, 107, 116, 116, 127, 144, 144, 147, 147, 167, 167, 169, 169, 172, 174, 178, 182, "…", 3419, 3509, 3509, 3509, 3509, 3512, 3512, 3514, 3514], "ζ = 1/2": [60, 60, 60, 60, 98, 98, 114, 114, 114, 114, 148, 148, 148, 148, 153, 153, 162, 162, 162, 162, 175, 175, 185, 185, 188, 188, 196, 196, 196, 196, 218, 218, 243, 243, 243, 243, 257, 257, 257, 257, 294, 294, 300, 300, 300, 300, "…", 2490, 2490, 3411, 3411, 3417, 3417, 3509, 3509, 3509, 3509, 3513, 3513, 3513, 3513]}}, "density_of_states": {"bin_width_cm-1": 200, "percent_of_modes": [19, 18, 7, 4, 0, 12, 11, 0, 5, 0, 0, 4, 12, 0, 0, 0, 0, 8]}, "mean_frequency_cm-1": 1167, "mean_frequency_by_element_cm-1": {"Li": 216, "Mg": 257, "B": 566, "N": 535, "H": 1440}, "debye_temperature_of_the_mean_frequency_K": 2238, "widest_gap_cm-1": 912, "branch_groups": [{"branches": 56, "range_cm-1": [0, 398], "kinetic_energy_percent": {"H": 42, "B": 24, "N": 15, "Li": 10}}, {"branches": 4, "range_cm-1": [490, 516], "kinetic_energy_percent": {"H": 51, "Mg": 29, "N": 17}}, {"branches": 4, "range_cm-1": [524, 540], "kinetic_energy_percent": {"H": 94}}, {"branches": 8, "range_cm-1": [582, 642], "kinetic_energy_percent": {"H": 85, "N": 12}}, {"branches": 6, "range_cm-1": [1055, 1063], "kinetic_energy_percent": {"H": 83, "B": 17}}, {"branches": 6, "range_cm-1": [1084, 1090], "kinetic_energy_percent": {"H": 87, "B": 13}}, {"branches": 2, "range_cm-1": [1182, 1184], "kinetic_energy_percent": {"H": 88, "B": 12}}, {"branches": 4, "range_cm-1": [1191, 1197], "kinetic_energy_percent": {"H": 88, "B": 12}}, {"branches": 8, "range_cm-1": [1230, 1254], "kinetic_energy_percent": {"H": 96}}, {"branches": 2, "range_cm-1": [1290, 1295], "kinetic_energy_percent": {"H": 85, "N": 15}}, {"branches": 6, "range_cm-1": [1344, 1351], "kinetic_energy_percent": {"H": 97}}, {"branches": 8, "range_cm-1": [1643, 1667], "kinetic_energy_percent": {"H": 95}}, {"branches": 6, "range_cm-1": [2347, 2361], "kinetic_energy_percent": {"H": 95}}, {"branches": 2, "range_cm-1": [2402, 2404], "kinetic_energy_percent": {"H": 96}}, {"branches": 4, "range_cm-1": [2419, 2431], "kinetic_energy_percent": {"H": 95}}, {"branches": 12, "range_cm-1": [2442, 2497], "kinetic_energy_percent": {"H": 91}}, {"branches": 4, "range_cm-1": [3409, 3419], "kinetic_energy_percent": {"H": 98}}, {"branches": 8, "range_cm-1": [3509, 3521], "kinetic_energy_percent": {"H": 92}}], "zero_point_energy_meV_per_atom": 217.0, "vibrational_free_energy_meV_per_atom": {"50 K": 217, "100 K": 216, "200 K": 211, "298 K": 201, "600 K": 151, "1000 K": 49}, "vibrational_entropy_J_per_K_mol_atoms": {"50 K": 0.7, "100 K": 2.9, "200 K": 7.4, "298 K": 11.2, "600 K": 20.1, "1000 K": 28.9}, "isochoric_heat_capacity_J_per_K_mol_atoms": {"50 K": 1.7, "100 K": 4.7, "200 K": 8.4, "298 K": 10.5, "600 K": 15.2, "1000 K": 18.9}, "isochoric_specific_heat_at_298_K_J_per_g_K": 2.4, "mean_on_site_force_constant_N_per_m": {"Li": 25, "Mg": 136, "B": 501, "N": 819, "H": 186}, "rms_displacement_along_one_axis_at_298_K_Å": {"Li": 0.215, "Mg": 0.143, "B": 0.155, "N": 0.177, "H": 0.254}, "rms_displacement_along_one_axis_at_0_K_Å": {"Li": 0.118, "Mg": 0.066, "B": 0.083, "N": 0.085, "H": 0.168}, "rms_displacement_by_axis_at_298_K_Å": {"Li": {"c": 0.245, "perpendicular to c": 0.198}, "Mg": {"c": 0.148, "perpendicular to c": 0.14}, "B": {"c": 0.168, "perpendicular to c": 0.148}, "N": {"c": 0.151, "perpendicular to c": 0.189}, "H": {"c": 0.254, "perpendicular to c": 0.254}}}, "ground_state": {"method": "r²SCAN", "program": "dft", "energy_above_hull_meV_per_atom": 0, "magnetic_order": "none"}, "notes_on_the_results": {"notes": ["The zone's boundary is listed only where a wave doubles the cell. The softest mode there has 37% of its kinetic energy on N, 31% on Mg, 18% on H and 14% on B, and moves the atoms mostly along c. H moves furthest.", "The remaining notes are on the crystal's structure and ground state.", "The crystal's relaxation began in space group P6_3 with 50 atoms in the primitive cell, and ended within 0.03 Å of the higher symmetry of space group P6_3/m."]}, "run_times": {"this_property": ["r²SCAN single point (50 atoms, 48 k-points): 14 s on 4 vCPUs (AMD EPYC).", "r²SCAN single point, 125 runs: from 10 s (50 atoms, 48 k-points) to 37 s (100 atoms, 24 k-points) on 16 vCPUs (AMD EPYC), summing to 46 min.", "r²SCAN DFPT permittivity and Born charges with their ground state (50 atoms, 3×3×3 k-mesh, further k-points of its own for the field's response): 18 s on 16 vCPUs (AMD EPYC).", "phonopy, phonon spectrum and thermal properties from given force constants (50 atoms): 21 s on 4 vCPUs (AMD EPYC).", "phonopy, phonon density of states from given force constants (50 atoms): 9 s on 4 vCPUs (AMD EPYC).", "phonopy, phonon dispersion from given force constants (50 atoms): 3 s on 4 vCPUs (AMD EPYC).", "Together these used 12 vCPU-hours."]}}